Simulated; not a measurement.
{"formula": "Y10In3Sn3", "space_group": "P-62m", "property": "surface energy and work function", "of": {"face": "(0 0 0 1)", "terminations": ["half a plane of Y, with Y3In3 at 1.65 Å beneath it as cut", "half a plane of Y, with Y3Sn3 at 1.70 Å beneath it as cut"]}, "method": {"name": "r²SCAN on a slab", "program": "dft", "known_error": "In our r²SCAN tests on four faces of Fe and Ni, work functions were 0.25 to 1.0 eV too low, and Fe's mean surface energy matched measurement; other magnets' are untested."}, "notes": ["The slab was started in the crystal's magnetic order, and no other was tried at the face.", "The surface stress is rough: in our test on one face of a metal, it went from 0.8 to 1.9 N/m with the mesh and the thickness.", "The cut leaves half of one plane on each side, and a face that ends in a whole plane can have very different values.", "The slab's two sides differ, so its energy and stress are their means, and any pair of numbers is in the order of the terminations.", "The slab is bare and stoichiometric. A learned potential (PET-OMat) chose its cut and starting positions, from which r²SCAN relaxed it, with its middle held. A reconstruction may have been missed, and no other thickness was tried.", "The values leave out spin–orbit coupling."], "caution": "The crystal's structure or ground state is in some doubt; see the notes after the results.", "structure": {"cell": {"a": 8.964, "c": 6.696}, "sites": [["Y", "3f", 0.2404, 0, 0], ["Y", "3g", 0.7603, 0, 0.5], ["Y", "4h", "1/3", "2/3", 0.2462], ["In", "3f", 0.6027, 0, 0], ["Sn", "3g", 0.397, 0, 0.5]], "relaxed_in": "r²SCAN", "starting_structure": "a calculated one from the Alexandria database", "slab": {"atoms": 32, "thickness_A": 13.4, "surface_cell": {"a": 8.96, "b": 8.96, "gamma": 120.0}}}, "values": {"mean_surface_energy_J_per_m2": 1.06, "work_function_eV": [3.06, 2.67], "mean_tensile_surface_stress_averaged_over_directions_N_per_m": 0.4, "outer_atoms_move_out_from_slab_middle_A": [{"Y": -0.08}, {"Y": -0.15}]}, "ground_state": {"method": "r²SCAN", "program": "dft", "energy_above_hull_meV_per_atom": 0, "magnetic_order": "ferromagnetic"}, "notes_on_the_results": {"notes": ["The cut breaks 20.1 Y–Y (3.30 to 3.98 Å), 8.6 Y–In (3.20 to 3.63 Å) and 8.6 Y–Sn (3.23 to 3.63 Å) bonds per nm², for the two new faces together.", "Another cut of this face gives 1.03 J/m², as the mean of its two sides.", "The remaining notes are on the crystal's structure and ground state.", "DFT often gives a metal weak moments that the real one lacks, so this one's may not be real."]}, "run_times": {"this_property": ["The learned potential PET-OMat, first guess at the structure, which DFT may not use (16 atoms): 10 s on 4 vCPUs (AMD EPYC).", "The learned potential PET-OMat, screening and relaxations of candidate slabs, 3 runs (at most 96 atoms): from 86 s (1 face) to 4.9 min (12 faces) on 16 vCPUs (AMD EPYC), summing to 8.1 min.", "r²SCAN relaxation in a fixed cell, 5 runs (spin-polarised, cell with vacuum): from 4.5 min (32 atoms, 25 k-points, 5 steps) to 30 min (48 atoms, 20 k-points, 6 steps) on 16 vCPUs (Intel Xeon), summing to 68 min.", "r²SCAN relaxation in a fixed cell (96 atoms, 10 k-points, spin-polarised, cell with vacuum, 7 steps): 12 min on 32 vCPUs (AMD EPYC).", "r²SCAN single point, 9 runs (spin-polarised): from 1.9 min (16 atoms, 490 k-points) to 39 min (48 atoms, 35 k-points, cell with vacuum) on 16 vCPUs (Intel Xeon), summing to 1.9 h.", "r²SCAN single point (96 atoms, 21 k-points, spin-polarised, cell with vacuum): 11 min on 32 vCPUs (AMD EPYC).", "Together these used 63 vCPU-hours.", "These runs were for 6 cuts of its faces together."]}}